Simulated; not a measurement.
{"formula": "Mn2AgAu6", "space_group": "C2/m", "property": "electric field gradients and quadrupole couplings", "method": {"name": "r²SCAN", "program": "dft", "known_error": "These runs use the DFT code's usual PAW data, as the ground state did."}, "notes": ["The gradients are for atoms at rest. Vzz is the tensor's principal value of largest size. A coupling is the size of eQVzz/h, for the isotope's tabulated quadrupole moment Q (Stone, IAEA, INDC(NDS)-0833, 2021). A site's number counts its element's sites in the structure's order.", "Spin–orbit coupling is left out, which can move the gradients at and beside Au. In our tests it moved some heavy elements' by next to nothing, and Bi's in Bi₂Se₃ by over half.", "The gradients are those of the magnetic state, whose order, uneven filling of the orbitals or slight distortion can give a site a gradient or an asymmetry that the structure's symmetry forbids. Where it makes a site's atoms differ, the largest is given. An NQR line leaves out the hyperfine field of that order, which would split it.", "The remaining notes are on the crystal's structure and ground state.", "r²SCAN can give a metal moments that are too large, or that the real one lacks, and can choose the wrong order."], "caution": "Some of these results are doubtful; see the notes after them.", "structure": {"cell": {"a": 12.405, "b": 3.995, "c": 6.523, "beta": 108.56}, "sites": [["Mn", "4i", 0.4407, 0, 0.6621], ["Ag", "2a", 0, 0, 0], ["Au", "4i", 0.1045, 0, 0.6638], ["Au", "4i", 0.2185, 0, 0.3354], ["Au", "4i", 0.3377, 0, -0.0005]], "relaxed_in": "r²SCAN", "starting_structure": "a calculated one from the Alexandria database"}, "values": {"sites": {"Mn": {"Vzz_1e21_V_per_m2": 1.15, "asymmetry": 0.17, "isotope": "55Mn", "quadrupole_coupling_size_MHz": 9.17, "highest_NQR_line_MHz": 2.73}, "Ag": {"Vzz_1e21_V_per_m2": -4.55, "asymmetry": 0.48}, "Au1": {"Vzz_1e21_V_per_m2": 6.75, "asymmetry": 0.94, "Vzz_axis": "along b", "isotope": "197Au", "quadrupole_coupling_size_MHz": 89.3, "highest_NQR_line_MHz": 50.8}, "Au2": {"Vzz_1e21_V_per_m2": 5.15, "asymmetry": 0.85, "Vzz_axis": "at 46° to its shortest bond (to Mn)", "isotope": "197Au", "quadrupole_coupling_size_MHz": 68.1, "highest_NQR_line_MHz": 38.0}, "Au3": {"Vzz_1e21_V_per_m2": 3.75, "asymmetry": 0.57, "Vzz_axis": "at 45° to its shortest bond (to Ag)", "isotope": "197Au", "quadrupole_coupling_size_MHz": 49.5, "highest_NQR_line_MHz": 26.1}}}, "ground_state": {"method": "r²SCAN", "program": "dft", "energy_above_hull_meV_per_atom": 41, "magnetic_order": "antiferromagnetic"}, "notes_on_the_results": {"notes": ["At Au3, a coarser mesh of k-points changes the gradient by 8%.", "By Löwdin's projections in the DFT code, Au1's d orbitals hold 9.74 electrons, and dxy + dx²−y² − (dxz + dyz)/2 − dz² is +0.01, with z along the axis of Vzz; Au2's d orbitals hold 9.75 electrons, and dxy + dx²−y² − (dxz + dyz)/2 − dz² is 0.00, with z along the axis of Vzz; Au3's d orbitals hold 9.77 electrons, and dxy + dx²−y² − (dxz + dyz)/2 − dz² is 0.00, with z along the axis of Vzz. These counts move charge from anions to cations, so they compare only between sites with like neighbours, and to about 0.03 electron. A positive imbalance makes Vzz more positive, but uneven p orbitals, which aren't counted, often outweigh it.", "The gradient at Au1, Au2 and Au3 is less sure than the known error says. Those of linear gold(I) were 11 to 38% too small, and those of square-planar gold(III) up to 1.9 mm/s off, most of all where the measured one is near zero.", "At Mn and Ag, a coarser mesh of k-points may change the gradient by up to a quarter, or by 0.04 × 10²¹ V/m² where it is small.", "Where the asymmetry is near 1, Vzz's sign and axis say little."]}, "run_times": {"this_property": ["r²SCAN single point with electric field gradients (18 atoms, 640 k-points, spin-polarised): 4.6 min on 16 vCPUs (Intel Xeon).", "r²SCAN single point with electric field gradients on a coarser k-mesh as a check (18 atoms, 308 k-points, spin-polarised): 1.9 min on 16 vCPUs (Intel Xeon).", "r²SCAN single point (18 atoms, 308 k-points, spin-polarised): 2.2 min on 16 vCPUs (Intel Xeon).", "Together these used 2.3 vCPU-hours."]}}